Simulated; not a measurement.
{"formula": "Ba2Ag2HfSe5", "space_group": "C2/m", "property": "orbital make-up of the electronic states", "method": {"name": "r²SCAN+rVV10, with Löwdin's projections of the states", "program": "our DFT code", "known_error": "In our tests on 61 crystals, our DFT code and VASP agreed within 0.05 eV on a centre and 1 point on a share nine times in ten, but another choice of orbitals often changes a share by 10 to 60% of itself, and typically moves a centre by 0.1 eV, or by 0.3 for an early metal's d and 0.7 for a metal's p."}, "notes": ["Our DFT code projects the states on free atoms' orbitals, made orthogonal by Löwdin's method, and our own script averages over energy, so counts and shares are approximate.", "A shell's centre is the mean energy of the middle 80% of its filled states, over all its element's atoms, and its marks are the means around their 10% and 90% points. Its count includes its share of the bonds, so a formally empty shell has one too.", "Energies are from the valence-band top, and states are counted down to −12 eV, or −17 for Ba 5p, Hf 5d and Se 4p. A shell may have gaps between its marks, so its centre is a mean and needn't be a level. Weight in a distant band can pull a mark far out, and the centre too.", "The shares of the highest filled and the lowest empty state are means over any states that are degenerate with them. Those within 0.3 eV can differ, since a flatter band nearby can outweigh that state.", "The rest of the states lies in shells that aren't named, such as most elements' outer s, or in no orbital, as between the atoms. Most metals' empty p shells aren't projected on, so their neighbours' counts and shares take in part of that weight.", "The empty d shell of Ba is projected on for the shares, and not for the counts.", "The d shell of Ba is wide enough to take in part of the neighbours' states, so its weight in the filled states can be too high.", "These states are calculated without spin–orbit coupling, which would split Ba 5p, Hf 5d and Se 4p.", "The remaining notes are on the crystal's structure and ground state.", "r²SCAN+rVV10 puts Cu's and Ag's filled d levels too high, so such a compound's gap is typically 0.6 to 1.1 eV too narrow, and can close."], "values": {"filled_shells": {"Ag 4d": {"electrons_per_atom": 9.9, "centre_eV": -3.86, "lower_mark_eV": -4.8, "upper_mark_eV": -2.1}, "Ba 5p": {"electrons_per_atom": 6.0, "centre_eV": -12.86, "lower_mark_eV": -13.7, "upper_mark_eV": -11.9}, "Hf 5d": {"electrons_per_atom": 2.6, "centre_eV": null, "lower_mark_eV": null, "upper_mark_eV": -1.6}, "Se 4p": {"electrons_per_atom": 5.0, "centre_eV": -2.6, "lower_mark_eV": -4.7, "upper_mark_eV": -1.0}}, "shares_within_0.3_eV_of_the_valence_band_top_percent": {"Se 4p": 74, "Ag 4d": 18, "Ba 5d": 3, "Hf 5d": 2, "the rest": 3}, "shares_within_0.3_eV_of_the_conduction_band_bottom_percent": {"Hf 5d": 66, "Ba 5d": 16, "Se 4p": 7, "the rest": 10}, "shares_of_the_highest_filled_state_percent": {"Se 4p": 79, "Ag 4d": 18, "Ba 5d": 2, "the rest": 1}, "shares_of_the_lowest_empty_state_percent": {"Hf 5d": 65, "Ba 5d": 22, "Se 4p": 3, "the rest": 10}}, "structure": {"cell": {"a": 13.475, "b": 4.13, "c": 10.857, "beta": 119.36}, "sites": [["Ag", "4i", 0.3406, 0, 0.5734], ["Ba", "4i", 0.1528, 0, 0.7421], ["Hf", "2a", 0, 0, 0], ["Se", "2d", 0, 0.5, 0.5], ["Se", "4i", 0.1587, 0, 0.272], ["Se", "4i", 0.3917, 0, 0.0482]], "relaxed_in": "r²SCAN+rVV10", "starting_structure": "a calculated one, made by putting other elements into a structure from the Materials Project or the Crystallography Open Database and relaxing it with the learned potential PET-OMat"}, "ground_state": {"method": "r²SCAN+rVV10", "program": "our DFT code", "energy_above_hull_meV_per_atom": 30, "magnetic_order": "none"}, "notes_on_the_results": {"notes": ["Part of Hf 5d lies far down, among the s bands, which pull its lower mark down to −10.9 eV, and can pull its centre too, which comes out at −3.75 eV, so neither is given as a value.", "The highest energy at which Ba 5p holds most of the states is −12.40 eV, with no empty range between that and the next filled states."]}, "run_times": {"this_property": ["Our DFT code, r²SCAN+rVV10 single point with density of states, 2 runs (10 atoms, 8×8×8 k-mesh, 15×15×15 k-mesh for the density of states): 2.4 to 4.3 min each on 16 vCPUs.", "Of these, the runs added for the analysis of the shells (methods run: r²SCAN+rVV10) used 38 vCPU-minutes.", "Of these, the runs added for the analysis of the band edges (methods run: r²SCAN+rVV10) used 69 vCPU-minutes.", "A calculation may also rest on runs that weren't added for it."]}}